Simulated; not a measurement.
{"formula": "GdFeO3", "space_group": "Pnma", "property": "the electronic and static permittivities, Born charges and optical vibrations at Γ", "method": {"name": "the dielectric response, starting from the crystal as relaxed in HSEsol", "program": "our DFT code", "run_in": "HSEsol", "as_run": ["Our DFT code calculated the response to a field and the vibrations at Γ by perturbation theory in HSEsol, for the relaxed crystal, in its magnetic order and averaged over that order's domains. The force constants come from a coarser k-mesh than usual, on which soft polar vibrations come out too soft."], "by_quantity": ["birefringence: HSEsol, of the electrons alone, at long wavelengths; in size", "refractive index: HSEsol, of the electrons alone, at long wavelengths"], "in_general": "Perturbation theory gives the electronic permittivity and, except in most magnets, the Born charges. Where it can't take the ground state's functional, another stands in. Harmonic vibrations give the ions' part. Against measurements, r²SCAN's electronic permittivity was typically 5% off (HSE06's 2%), at worst 31% high or 66% low, and the top frequency 3%. Across 120 crystals, r²SCAN's static permittivity was typically 4% off below 20, and 21% above. Our DFT code gives the electrons' response and force constants. A repeat uses VASP. Our own scripts take slopes where runs give only forces or Berry phases, impose symmetry and sum rules, find the modes, and apply Gonze and Lee's formulas."}, "notes": ["Our DFT code calculated the response to a field and the vibrations at Γ by perturbation theory in HSEsol, for the relaxed crystal, in its magnetic order and averaged over that order's domains. The force constants come from a coarser k-mesh than usual, on which soft polar vibrations come out too soft."], "structure": {"cell": {"a": 5.564, "b": 7.597, "c": 5.295}, "sites": [["Gd", "4c", 0.0641, 0.25, 0.4832], ["Fe", "4a", 0, 0, 0], ["O", "4c", 0.4665, 0.25, 0.6021], ["O", "8d", 0.1991, 0.5532, 0.6973]], "relaxed_in": "HSEsol", "starting_structure": "a measured one from the Crystallography Open Database"}, "values": {"electronic_permittivity": 5.19, "static_permittivity": 25.8, "refractive_index": 2.277, "birefringence": 0.041, "lowest_optical_vibration_at_Γ_in_cm⁻¹": 86, "highest_vibration_at_Γ_without_the_longitudinal_shift_in_cm⁻¹": 682, "highest_vibration_at_Γ_with_the_longitudinal_shift_in_cm⁻¹": 682}, "notes_on_the_results": {"notes": ["Electronic permittivity ε∞, with the ions held: 5.27 along a, 5.09 along b and 5.20 along c, with a mean of 5.19. Well below the gap and above the vibrations, the mean gives a refractive index of 2.277, and the birefringence is 0.041.", "Born charges in e, as means over directions: Gd +3.95, Fe +4.05, O1 −2.68 (principal values −3.27, −2.78 and −1.98), O2 −2.66 (principal values −3.37, −2.39 and −2.21).", "Static permittivity, with the ions free and the cell held: 24.4 along a, 25.8 along b and 27.2 along c, with a mean of 25.8. Of the 20.6 that the ions add to the mean, 3.35 comes from the vibration at 252 cm⁻¹ (kinetic energy 62% Fe and 36% O), 2.59 from that at 243 cm⁻¹ (53% O and 45% Fe) and 2.27 from that at 310 cm⁻¹ (62% Fe and 33% O). The lowest vibration that adds 0.1 or more is at 113 cm⁻¹ (80% Gd and 18% Fe), and adds 0.11. The polar vibrations' mean frequency, weighted by what each adds and taken over inverse squares, is 234 cm⁻¹.", "Optical vibrations at Γ, without the longitudinal shift, run from 86 to 682 cm⁻¹, and number 57. The lowest one's kinetic energy is 85% Gd, and the highest one's 100% O. With the field that a long polar wave brings, the polar vibrations reach 661 cm⁻¹ at most, so the highest frequency is still the 682 of one that isn't polar."]}, "run_times": {"this_calculation": ["Our DFT code, HSEsol DFPT Γ-point phonons with their ground state (20 atoms, 24 k-points, spin-polarised): 64 min on 32 vCPUs (AMD EPYC).", "Our DFT code, HSEsol single point (20 atoms, 24 k-points, spin-polarised): 3.8 min on 16 vCPUs (Intel Xeon).", "Our DFT code, HSEsol DFPT permittivity and Born charges with their ground state (20 atoms, 24 k-points, spin-polarised): 12 min on 32 vCPUs (Intel Xeon).", "Together these used 42 vCPU-hours."]}}